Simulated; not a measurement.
{"formula": "Al2O3", "space_group": "R-3c", "property": "a dopant's or impurity's charge states, levels and formation energy", "of": {"defect": "Ga on Al's site"}, "series": ["Guests on Al's site in Al2O3 (R-3c)", "Ga on Al's site in different crystals"], "results": {"r²SCAN": {"method": {"name": "r²SCAN supercell at one k-point, searched from several starting structures in PBEsol, corrected for its size, and set against HSE06's band edges, with the energies of the states that are stable or nearly so from a larger supercell of 190 atoms", "program": "VASP 6.6.1 for the supercells and the alignment of the band edges, and our DFT code for the host's permittivities, gap in HSE06 and competing phases, with our own scripts for the search, the relaxations and the size correction", "known_error": "As it's run here, against 16 measured levels of s and p elements on a site (12 in Si or Ge), this method was 0.09 eV off on average, or 7% of the gap (34% at worst), where guessing mid-gap is 31% off. That passed our mark. It gave no value for 2 more. The tests of the method as it's run here weren't blind: the calculation, and our rules for which values count, were refined after results on those cases had been seen, though nothing was fitted to them. Formation energies were checked only for 8 interstitial 3d metals in Si, and were 0.43 eV (16%) from measured ones on average, and mostly too low.", "formation_energies": "They are VASP's, all lowered by 0.11 eV, which is our DFT code's difference from it on single points at a charge of 0, each with its own elements. That is because VASP's PAW files here are lighter."}, "values": {"host_band_gap_in_HSE06_eV": 8.11, "stable_charges": [0, -2], "transition_levels": [{"charges": "0/-2", "above_valence_band_eV": 7.59, "below_conduction_band_eV": 0.52}], "formation_energy_with_fermi_level_at_valence_band_top_eV": {"0": 0.17, "-1": 8.01, "-2": 15.35}, "formation_energy_with_fermi_level_in_mid_gap_eV": 0.17, "growth_for_these_energies": {"favours_the_defect": "most", "chemical_potentials_from_elements_at_0_K_eV": {"Ga": -3.57, "Al": -6.62}, "in_equilibrium_with": ["solid Ga₂O₃ from the Materials Project"]}}, "bader_charges": {"method": "Bader's partition of r²SCAN's density in our DFT code, on VASP's structures and spins, in units of e. They are usually much smaller than formal charges.", "by_the_cell's_charge": {"0": {"guest": 2.02, "atom_that_it_replaces": 2.6, "nearest_neighbours": [{"element": "O", "count": 6, "mean_charge": -1.64, "in_the_perfect_crystal": -1.73}]}, "−2": {"guest": 0.8, "atom_that_it_replaces": 2.6, "nearest_neighbours": [{"element": "O", "count": 6, "mean_charge": -1.71, "in_the_perfect_crystal": -1.73}]}}}, "second_code": {"method": "Our DFT code repeated the stable states in r²SCAN as single points on VASP's structures and spins, with its own PAW files and its own energies of the elements. It then searched each for a lower electronic state, with the spin free and the atoms held. The structures, the band edges, any change in a larger supercell and any hydrogen-like estimate are taken from the first calculation, so those aren't checked. For a localised carrier only the closed shell at its structure was repeated, since its energy is taken from that.", "levels_above_valence_band": {"(0/−2)": {"VASP_eV": 7.59, "dft_eV": 7.6, "difference_as_percent_of_the_gap": 0.2}}, "formation_energy_from_the_elements_in_mid_gap": {"VASP_eV": 3.33, "dft_eV": 3.22, "difference_as_percent": -3.4}, "search_by_charge": {"0": "It found no state more than 0.05 eV lower.", "−2": "It found no state more than 0.05 eV lower."}}, "g0w0": {"method": "Our DFT code ran G₀W₀ from r²SCAN, without spin–orbit coupling, on the host's own cell, with a k-mesh of 3×3×3, and on the defect's closed shells, with the supercell's 80 sites and one k-point. A closed shell's quasiparticle gives the level with the atoms held, and our own code corrects that for the cell's size, taking its charge as a point. VASP's energy of the relaxation that follows is added where an electron leaves, and subtracted where one arrives. A level that takes several electrons at once is the mean of its steps. These levels weren't converged in the cell's size or checked against measurements, and a d or f level can depend strongly on the functional from which G₀W₀ starts.", "host's_gap_eV": 9.68, "levels": {"(0/−2)": {"r²SCAN's_level_as_percent_of_HSE06's_gap": 94, "G₀W₀'s_level_above_its_valence_band_eV": 8.52, "as_percent_of_its_gap": 88, "steps": [{"from_charge": 0, "to_charge": -1, "G₀W₀'s_level_with_the_atoms_held_eV": 10.35, "r²SCAN's_relaxation_energy_eV": 1.25, "change_in_a_larger_supercell_eV": -0.1}, {"from_charge": -2, "to_charge": -1, "G₀W₀'s_level_with_the_atoms_held_eV": 6.67, "r²SCAN's_relaxation_energy_eV": 1.61, "change_in_a_larger_supercell_eV": -0.25}]}}}}, "HSE06": {"method": {"name": "HSE06 supercell at one k-point, with the atoms relaxed from where r²SCAN left them after a search in PBEsol, and corrected for its size, with r²SCAN's changes of energy in a larger supercell of 190 atoms", "program": "Our DFT code, after the semilocal runs in VASP 6.6.1, with our own scripts for the search, the relaxations and the size correction", "known_error": "As it's run here, against 18 measured levels of s and p elements on a site (13 in Si or Ge), this method was 0.08 eV off on average, or 9% of the gap (36% at worst), and mostly too high, where guessing mid-gap is 32% off. That passed our mark. The tests of the method as it's run here weren't blind: the calculation, and our rules for which values count, were refined after results on those cases had been seen, though nothing was fitted to them."}, "values": {"stable_charges": null, "transition_levels": null}}, "DD-RSH-CAM": {"method": {"name": "DD-RSH-CAM supercell at one k-point, with the atoms relaxed from where r²SCAN left them after a search in PBEsol, and corrected for its size, with r²SCAN's changes of energy in a larger supercell of 190 atoms", "program": "Our DFT code, after the semilocal runs in VASP 6.6.1, with our own scripts for the search, the relaxations and the size correction", "known_error": "As it's run here, against 16 measured levels of s and p elements on a site (13 in Si or Ge), this method was 0.10 eV off on average, or 10% of the gap (42% at worst), and mostly too high, where guessing mid-gap is 31% off. That passed our mark. It gave no value for 2 more. The tests of the method as it's run here weren't blind: the calculation, and our rules for which values count, were refined after results on those cases had been seen, though nothing was fitted to them."}, "values": {"host_band_gap_eV": 9.99, "stable_charges": null, "transition_levels": [{"charges": "+1/0", "above_valence_band_eV": null, "below_conduction_band_eV": null}, {"charges": "0/-2", "above_valence_band_eV": 8.94, "below_conduction_band_eV": 1.05}]}}}, "agreement": "This defect has no settled list of stable charges in HSE06 or DD-RSH-CAM, so the functionals aren't compared on those, or on whether it has donor or acceptor levels. The one level that can be compared is (0/−2): r²SCAN and DD-RSH-CAM put it 94% and 89% of the way up their gaps, and differ by 5% of the gap. Levels that aren't settled in HSE06 and DD-RSH-CAM are left out of this comparison, and may differ more. These results aren't independent: the hybrids start from r²SCAN's structures and spins, or from each other's, and try no other charge, and r²SCAN takes HSE06's band edges.", "formation_energy_from_the_elements_in_mid_gap": {"about": "The guest comes from its element at 0 K, and any atom that it replaces returns to its own, so no compound limits their chemical potentials. The Fermi level is in the middle of HSE06's gap, and each method has its own lowest charge there. The elements have r²SCAN's structures and magnetic orders in each method, but for weak moments and moves worth under 0.05 eV, and any change that r²SCAN found in a larger supercell is added in each. Unless it's noted otherwise, the r²SCAN and rev-vdW-DF2 values are VASP's, shifted by our DFT code's difference from it on single points in r²SCAN. The HSE06 value comes from the same code and supercells as its levels, with no dispersion forces. The rev-vdW-DF2 value comes from single points in VASP on r²SCAN's structures and spins, at each charge within 0.5 eV of the lowest in r²SCAN. HSE06's and rev-vdW-DF2's formation energies haven't been checked against measurements.", "r²SCAN": {"program": "VASP, shifted towards our DFT code", "charge": 0, "energy_eV": 3.22}, "HSE06": {"no_value": "It isn't settled in this method."}, "rev-vdW-DF2": {"program": "VASP, shifted towards our DFT code", "charge": 0, "energy_eV": 3.28}, "agreement": {"on_the_sign": "they agree", "spread_eV": 0.06, "spread_as_percent_of_the_mean_size": 2}}, "explaining_quantities": {"about": "These are for the first supercell, and the charges that came out stable, except those whose energy is only an estimate. Each functional relaxes from the last one's structure, and stops once it's predicted to gain under 8 meV more (16 in r²SCAN, after its first step), so distances may be a few hundredths of an Å off its own minimum, or still the last one's. One k-point can split bonds that should be equal, by as much as 6% for a soft centre in a narrow gap, and so a splitting of that size doesn't show a real distortion. A guest's move off its site may be false too. Orbitals are Kohn–Sham ones at the supercell's one k-point, which misses the band edges, and count from that functional's own valence-band top with no correction for the cell's charge, so they aren't transition levels. The nearest atoms needn't all be bonded.", "host_band_edges_on_r²SCAN's_structure_with_the_mean_potentials_aligned": {"r²SCAN": {"valence_band_top_eV": 0.0, "conduction_band_bottom_eV": 7.15}, "HSE06": {"valence_band_top_eV": -0.88, "conduction_band_bottom_eV": 7.23}}, "host_static_permittivity_in_r²SCAN_principal_values": [9.4, 9.4, 11.4], "r²SCAN": {"moments_and_shares": "within VASP's atomic spheres", "nearest_atoms_of_the_replaced_atom_Å": {"O": [1.86, 1.86, 1.86, 1.97, 1.97, 1.97]}, "by_charge": {"+1": {"is_settled": false, "nearest_atoms_Å": {"O": [1.83, 1.88, 1.88, 2.01, 2.05, 2.37]}, "guest_off_its_site_Å": 0.18, "largest_move_of_a_host_atom_Å": 0.23, "percent_of_the_trapped_carrier_on_the_guest": 2}, "0": {"nearest_atoms_Å": {"O": [1.9, 1.9, 1.89, 2.05, 2.05, 2.05]}, "guest_off_its_site_Å": 0.05, "largest_move_of_a_host_atom_Å": 0.06, "the_cell's_moment_μB": 0, "highest_filled_orbital": {"eV": -0.07, "percent_on_the_guest": 1}, "lowest_empty_orbital": {"eV": 7.67, "percent_on_the_guest": 30}}, "-2": {"nearest_atoms_Å": {"O": [2.1, 2.1, 2.1, 2.49, 2.49, 2.49]}, "guest_off_its_site_Å": 0.5, "largest_move_of_a_host_atom_Å": 0.42, "the_cell's_moment_μB": 0, "highest_filled_orbital": {"eV": 5.45, "percent_on_the_guest": 50}, "lowest_empty_orbital": {"eV": 8.23, "percent_on_the_guest": 11}}}}, "HSE06": {"moments_and_shares": "Hirshfeld's and Voronoi's, in our DFT code", "nearest_atoms_of_the_replaced_atom_Å": {"O": [1.86, 1.86, 1.86, 1.97, 1.97, 1.97]}, "by_charge": {"0": {"is_settled": false, "no_atom_moved_in_this_functional": true, "nearest_atoms_Å": {"O": [1.9, 1.9, 1.89, 2.05, 2.05, 2.05]}, "guest_off_its_site_Å": 0.05, "largest_move_of_a_host_atom_Å": 0.06, "the_cell's_moment_μB": 0, "highest_filled_orbital": {"eV": -0.08, "percent_on_the_guest": 1}, "lowest_empty_orbital": {"eV": 8.77, "percent_on_the_guest": 14}}, "-2": {"is_settled": false, "no_atom_moved_in_this_functional": true, "nearest_atoms_Å": {"O": [2.1, 2.1, 2.1, 2.49, 2.49, 2.49]}, "guest_off_its_site_Å": 0.5, "largest_move_of_a_host_atom_Å": 0.42, "the_cell's_moment_μB": 0, "highest_filled_orbital": {"eV": 5.78, "percent_on_the_guest": 43}, "lowest_empty_orbital": {"eV": 9.22, "percent_on_the_guest": 7}}}}, "DD-RSH-CAM": {"moments_and_shares": "Hirshfeld's and Voronoi's, in our DFT code", "nearest_atoms_of_the_replaced_atom_Å": {"O": [1.86, 1.86, 1.86, 1.97, 1.97, 1.97]}, "by_charge": {"+2": {"is_settled": false, "nearest_atoms_Å": {"O": [1.79, 1.87, 1.87, 1.89, 2.13, 2.16]}, "guest_off_its_site_Å": 0.29, "largest_move_of_a_host_atom_Å": 0.86, "the_cell's_moment_μB": 0, "highest_filled_orbital": {"eV": -0.21, "percent_on_the_guest": 0}, "lowest_empty_orbital": {"eV": 7.88, "percent_on_the_guest": 1}}, "+1": {"is_settled": false, "nearest_atoms_Å": {"O": [1.82, 1.87, 1.88, 2.01, 2.05, 2.39]}, "guest_off_its_site_Å": 0.19, "largest_move_of_a_host_atom_Å": 0.24, "the_cell's_moment_μB": 1, "moment_on_the_guest_μB": 0.01, "highest_filled_orbital": {"eV": -0.15, "percent_on_the_guest": 0}, "lowest_empty_orbital": {"eV": 4.33, "percent_on_the_guest": 3}}, "0": {"is_settled": false, "no_atom_moved_in_this_functional": true, "nearest_atoms_Å": {"O": [1.9, 1.9, 1.9, 2.04, 2.04, 2.04]}, "guest_off_its_site_Å": 0.05, "largest_move_of_a_host_atom_Å": 0.06, "the_cell's_moment_μB": 0, "highest_filled_orbital": {"eV": -0.1, "percent_on_the_guest": 0}, "lowest_empty_orbital": {"eV": 10.8, "percent_on_the_guest": 10}}, "-2": {"is_settled": false, "nearest_atoms_Å": {"O": [2.1, 2.1, 2.1, 2.5, 2.51, 2.51]}, "guest_off_its_site_Å": 0.51, "largest_move_of_a_host_atom_Å": 0.42, "the_cell's_moment_μB": 0, "highest_filled_orbital": {"eV": 6.36, "percent_on_the_guest": 46}, "lowest_empty_orbital": {"eV": 11.18, "percent_on_the_guest": 7}}}}}, "structure": {"host": {"relaxed_in": "r²SCAN", "relaxed_by": "our DFT code", "cell": {"a": 4.759, "c": 12.996}, "sites": [["Al", "12c", 0, 0, 0.1481], ["O", "18e", 0.3064, 0, 0.25]], "starting_structure": "a measured one from the Crystallography Open Database"}, "defect_in_r²SCAN": {"supercell_vectors_Å": [[-4.759, -8.244, 0.0], [-9.519, 0.0, 0.0], [-4.759, -2.748, -8.664]], "the_16_nearest_atoms_from_the_guest_by_charge_Å": {"+1, not settled": [["O", 0.76, -1.49, -0.75], ["O", 0.87, 1.53, -0.67], ["O", -1.74, 0.23, -0.69], ["O", -0.75, -1.15, 1.47], ["O", 1.4, 0.14, 1.49], ["O", -0.88, 1.5, 1.61], ["Al", -0.04, -2.68, 0.62], ["Al", 0.0, 0.08, 2.82], ["Al", 2.35, 1.5, 0.63], ["Al", -2.5, 1.5, 0.58], ["O", -1.48, -2.64, -0.7], ["O", 3.04, 0.22, -0.7], ["Al", 2.39, -1.29, -1.58], ["Al", -2.42, -1.28, -1.55], ["O", -0.95, -1.27, -2.86], ["Al", -0.05, 2.88, -1.55]], "0": [["O", 0.95, 1.43, -0.8], ["O", -1.71, 0.11, -0.8], ["O", 0.76, -1.54, -0.8], ["O", 1.48, 0.02, 1.41], ["O", -0.76, 1.28, 1.41], ["O", -0.73, -1.29, 1.41], ["Al", 0.0, 0.0, 2.7], ["Al", 0.0, -2.76, 0.54], ["Al", 2.39, 1.38, 0.54], ["Al", -2.39, 1.38, 0.54], ["O", -1.46, -2.74, -0.79], ["O", 3.1, 0.11, -0.79], ["O", -1.65, 2.63, -0.78], ["Al", -2.39, -1.38, -1.64], ["Al", 2.4, -1.38, -1.64], ["Al", 0.0, 2.77, -1.64]], "-2": [["O", 1.13, 1.73, -0.36], ["O", -2.06, 0.11, -0.36], ["O", 0.93, -1.85, -0.36], ["O", -0.81, 1.33, 1.94], ["O", -0.75, -1.38, 1.94], ["O", 1.56, 0.04, 1.94], ["Al", 2.35, 1.37, 1.0], ["Al", -2.36, 1.35, 1.0], ["Al", 0.01, -2.72, 1.0], ["O", 1.66, -0.11, -2.48], ["O", -0.74, 1.49, -2.48], ["Al", 0.0, 0.0, 2.99], ["O", -0.92, -1.39, -2.48], ["Al", 0.0, 2.79, -1.19], ["Al", 2.42, -1.39, -1.19], ["Al", -2.42, -1.4, -1.19]]}}}, "notes": {"on all the methods": ["Charges from +2 to −2 were calculated, in a supercell of 80 atoms whose images lie 9.5 Å apart. There, at one mean-value k-point, away from Γ, VASP relaxed 39 defect structures with PBEsol, and then, with r²SCAN, the best at each charge that the defect held. A relaxation stops, often at its first step in the second functional, once it is predicted to gain under 4 meV more in the first or 8 meV in the second (16 after its first step), and that gain is counted. One that runs out of steps may have up to 50 meV left. The size correction (after Kumagai and Oba) uses a static permittivity of 9.4 to 11.4 by axis. Of the structures in PBEsol, 12 began from random distortions, at charges of 0, −1 and −2. Where PBEsol left other forms near the best there, the lowest few were relaxed in r²SCAN too. Last, two in PBEsol began from the best structure of a nearby charge. That stage found no clearly lower state that is counted.", "An electron that might trap itself beside it wasn't sought.", "Every value leaves out spin–orbit coupling, which in r²SCAN hardly changes the host's gap.", "The host was relaxed with its symmetry kept. On a coarser k-mesh that both codes took, VASP's gap with the supercell's PAW files differs from our DFT code's in HSE06 by −0.025 eV (−0.3%), and in DD-RSH-CAM by −0.117 eV (−1.2%). The conduction-band bottom is set by our DFT code's gap, so depths below it from VASP's cells would change by as much against VASP's own.", "DD-RSH-CAM's share of exact exchange comes from the electronic permittivity in r²SCAN, and wasn't made self-consistent. Fitted to the screening in the random-phase approximation on r²SCAN's bands, its inverse range is 1.56 Å⁻¹.", "The search can still miss a lower structure. In 91 settled defects of a random sample, twelve further random starting structures at each charge that they held lowered the least energy at some Fermi level by over 0.1 eV in 11, in r²SCAN's first supercell. The median of those falls was 0.4 eV (17% of the gap), and the largest 1.9 eV. Counting unstable charges too, 27 of 424 states fell by over 0.1 eV. This record's values include no such further random structures.", "To scale any error here, 0.1 eV is 1.2% of this crystal's gap in HSE06. The tests and other runs of ours that the methods' notes cite mostly used earlier builds of the programs."], "on r²SCAN": ["Aligned by the mean electrostatic potential, HSE06's valence-band top lies 0.88 eV below r²SCAN's, and its conduction-band bottom 0.07 eV above r²SCAN's, whose gap is 7.15 eV with the supercell's settings. Unless it is said below, a deep level stays put while those edges move, so its depth changes by that edge's shift.", "With r²SCAN, VASP also relaxed the states that are stable or nearly so in a larger supercell, of 190 atoms whose images lie 12.7 Å apart, and corrected them likewise. That changed their energies by 0.00 eV at +1 with the hole trapped, −0.01 eV at 0, −0.10 eV at −1 and −0.35 eV at −2. The results include those changes, while the structures and the relaxation that follows a capture are the first cell's. Any other charge takes the change of the nearest one that was repeated without a trapped carrier. Counting from the valence-band top, the first cell alone gave (+1/0) at 0.88 eV; (0/−2) at 7.76 eV. Not all of that is settled. A still larger cell might move (0/−2) by up to as much again, either way.", "The level (0/−2) takes more than one electron at once (negative U), and there the charge −1 lies 0.25 eV higher.", "At a charge of 0, it has 6 O at 1.89 to 2.05 Å, where Al had 6 O at 1.86 to 1.97 Å. At a charge of −2, it has 6 O at 2.10 to 2.49 Å, where Al had 6 O at 1.86 to 1.97 Å, and lies 0.5 Å off the site. At a charge of +1 the defect has the localised hole. 67% of its orbital is on one O, with 13% on another O nearby. The first O's 3 bonds to Al, of 1.85 to 1.97 Å, lengthen by between 0.02 and 0.10 Å, and its bond to Ga, of 2.05 Å, lengthens by 0.32 Å. The O moves 0.20 Å relative to those neighbours.", "The following capture's numbers are only for information, and aren't settled, since the energy of one of its two charges isn't. At a charge of +1 the defect can capture an electron from the conduction-band bottom, which frees 7.23 eV. The atoms then move, by 1.8 amu^½ Å in mass-weighted distance, and give 1.44 eV to phonons, so the emission peaks at 5.79 eV. Of that relaxation, 0.46 eV is the correction for the cell's size, mostly for the ions' polarisation beyond it. The motion and its forces are only those within the cell. By the forces that set off that motion, the phonons' mean energy is 71 meV, and so the Huang–Rhys factor is 20. That makes the band 0.75 eV wide at half its height in the cold, and 0.80 eV at 300 K. The two states' parabolas cross 5.8 eV up, which is the classical barrier to capture without light. Any error in HSE06's gap passes into these energies.", "A hole traps itself beside it by 0.88 eV, and in the perfect crystal by 0.80 eV, so the defect hardly binds it, and the energy and levels at a charge of +1 aren't counted.", "These numbers aren't settled, and are only for information. With the Fermi level at the valence-band top, the formation energy came out at 0.47 eV at a charge of +2 and −0.71 eV at +1. A localised carrier's energy is from an orbital of the distorted cell without it, and moves with its band edge from r²SCAN to HSE06. Counted from the valence-band top, the runs put the level (+1/0) at 0.88 eV.", "O₂ is taken as no richer than at 1000 K and 1 bar, and all else is at 0 K. With the Fermi level less than 0.44 eV below the conduction-band bottom its energy is below zero, so it would form until it had pushed the Fermi level back.", "HSE06 often makes so wide a gap too narrow, by a few tenths of an eV or, in the widest, by over 2 eV, so levels may lie further from one edge or both than is given, and one just inside the true gap may be missed. The edges' error also passes into the formation energies of charged states, and of those with a shallow or localised carrier.", "The chemical potentials rest on energies at 0 K in r²SCAN, by our DFT code, of the elements, the host and any competing phases, each relaxed within its symmetry and searched for lower magnetic states in small cells. Those phases were picked from lists of known and predicted crystals by earlier calculations and learned potentials' estimates, so one may have been missed. Unmeasured cells that seem to be only the host with a little of the guest weren't counted.", "The formation energy depends only on the difference between the two chemical potentials, and other pairs may give the same.", "Only the nearest neighbours are listed, so longer bonds may be left out."], "on HSE06": ["Our DFT code then relaxed the perfect cell and five of the defect's structures in HSE06, on the same lattice. The perfect cell's atoms hardly moved. The valence-band top and the gap of 8.12 eV are HSE06's by our DFT code for the crystal's own cell, whose atoms were relaxed likewise, but on a k-mesh and with its symmetry kept. That widened the gap by 0.01 eV.", "At each structure's end our DFT code searched for a lower electronic state, with the net spin free. The atoms were held in that search, so it can miss a state that is lower only once they have moved. For the states that count it found none more than 0.03 eV lower.", "With r²SCAN, VASP also relaxed the states that are stable or nearly so in a larger supercell, of 190 atoms whose images lie 12.7 Å apart, and corrected them likewise. That changed their energies by 0.00 eV at +1, −0.01 eV at 0, −0.10 eV at −1 and −0.35 eV at −2. HSE06 wasn't run in that cell, and its energies at those charges are given the same changes. A still larger cell might move a level by up to as much again, either way. Any other charge takes the change of the nearest one that was repeated without a trapped carrier. Where its own hole is spread and not trapped, that state takes the change of the one without it.", "Its levels in HSE06 aren't settled, since the study in r²SCAN, with self-interaction taken out, traps a hole on it, and the hybrid binds it less than that study does, and by under 0.6 eV if at all, starting from a structure from that study.", "Counting from the valence-band top, the study from r²SCAN's energies, in HSE06's gap of 8.11 eV on r²SCAN's structure, has (+1/0) at 0.88 eV; (0/−2) at 7.59 eV. That study's energy at a charge of +1 isn't plain r²SCAN's, whose self-interaction tends to spread a carrier. The trapped hole's energy is taken from its orbital, as calculated in the same structure without that carrier. Not all of that study's levels are settled.", "These further numbers aren't settled. By HSE06's own states, at +2, +1, 0, −1 and −2, (+1/0) lies 0.15 eV above the valence-band top, and (0/−2) lies 0.62 eV below the conduction-band bottom."], "on DD-RSH-CAM": ["Our DFT code then relaxed the perfect cell and five of the defect's structures in DD-RSH-CAM, on the same lattice. The perfect cell's atoms hardly moved. The valence-band top and the gap of 9.99 eV are DD-RSH-CAM's by our DFT code for the crystal's own cell, whose atoms were relaxed likewise, but on a k-mesh and with its symmetry kept. That widened the gap by 0.01 eV. DD-RSH-CAM's share of exact exchange falls from 100% at short range to 32% at long range, which is the inverse of the crystal's electronic permittivity, and is half way between at 0.3 Å.", "The study in r²SCAN has these doubts. A hole traps itself beside it by 0.88 eV, and in the perfect crystal by 0.80 eV, so the defect hardly binds it, and the energy and levels at a charge of +1 aren't counted. The hybrid started only from its structures, so a level beside a charge of +1 isn't settled here either.", "At a charge of +2, some of the holes are in a bond between the host's own O atoms. In DD-RSH-CAM the lowest such bond that we found in the perfect crystal, calculated likewise, has its own level (+2/0) 1.26 eV above the valence-band top. The defect's state in DD-RSH-CAM lies 0.22 eV higher than it would with such holes in such bonds far away (by that bond's energy in the first supercell), so they are taken as the host's, and that method counts no charge from +2 up. Whether a charge more positive than +1 is stable isn't known.", "At each structure's end our DFT code searched for a lower electronic state, with the net spin free. The atoms were held in that search, so it can miss a state that is lower only once they have moved. For the states that count it found none more than 0.03 eV lower.", "With r²SCAN, VASP also relaxed the states that are stable or nearly so in a larger supercell, of 190 atoms whose images lie 12.7 Å apart, and corrected them likewise. That changed their energies by 0.00 eV at +1, −0.01 eV at 0, −0.10 eV at −1 and −0.35 eV at −2. DD-RSH-CAM wasn't run in that cell, and its energies at those charges are given the same changes. A still larger cell might move a level by up to as much again, either way. Any other charge takes the change of the nearest one that was repeated without a trapped carrier. Where its own hole is spread and not trapped, that state takes the change of the one without it.", "As the Fermi level rises through the gap, the defect's charge seems to go from +2 to +1, then 0, then −2. (+2/+1) isn't settled, and came out 0.85 eV above the valence-band top and 9.14 eV below the conduction-band bottom. (+1/0) isn't settled, and came out 1.52 eV above the valence-band top and 8.47 eV below the conduction-band bottom. (0/−2) lies 8.94 eV above the valence-band top and 1.05 eV below the conduction-band bottom. It takes more than one electron at once (negative U), and there the charge −1 lies 0.35 eV higher.", "Counting from the valence-band top, the study from r²SCAN's energies, in HSE06's gap of 8.1 eV, has (+1/0) at 0.88 eV; (0/−2) at 7.59 eV. That puts (+1/0) 7.23 eV and (0/−2) 0.52 eV below HSE06's conduction-band bottom. That study's energy at a charge of +1 isn't plain r²SCAN's, whose self-interaction tends to spread a carrier. The trapped hole's energy is taken from its orbital, as calculated in the same structure without that carrier. Not all of that study's levels are settled.", "At a charge of 0, it has 6 O at 1.90 to 2.04 Å, where Al had 6 O at 1.86 to 1.97 Å. At a charge of +1, with one unpaired electron and 80% of the atoms' spin on one O, it has 5 O at 1.82 to 2.05 Å, where Al had 6 O at 1.86 to 1.97 Å (of which 1 O is now 2.39 Å away). At a charge of +2, it has 6 O at 1.79 to 2.16 Å, where Al had 6 O at 1.86 to 1.97 Å, and lies 0.3 Å off the site, and one O atom has moved 0.9 Å off its site, and two O have formed a bond of 1.47 Å. At a charge of −2, it has 6 O at 2.10 to 2.51 Å, where Al had 6 O at 1.86 to 1.97 Å, and lies 0.5 Å off the site.", "The defect's own relaxation in DD-RSH-CAM gained 0.10 eV at +2, 0.06 eV at +1, 0.00 eV at 0, 0.01 eV at −1 and 0.01 eV at −2. With self-interaction taken out, the study in r²SCAN traps a hole 0.88 eV from the valence-band top, at a charge of +1. Methods can differ by half an eV or more on such a carrier, even on one structure.", "The following capture's numbers are only for information, and aren't settled, since its level isn't. At a charge of +1 the defect can capture an electron from the conduction-band bottom, which frees 8.47 eV. The atoms then move, by 2.1 amu^½ Å in mass-weighted distance, and give 1.83 eV to phonons, so the emission peaks at 6.64 eV. Of that relaxation, 0.47 eV is the correction for the cell's size, mostly for the ions' polarisation beyond it. The motion and its forces are only those within the cell. By the forces that set off that motion, the phonons' mean energy is 71 meV, and so the Huang–Rhys factor is 26. That makes the band 0.85 eV wide at half its height in the cold, and 0.90 eV at 300 K. The two states' parabolas cross 6.0 eV up, which is the classical barrier to capture without light. Any error in DD-RSH-CAM's gap passes into these energies.", "In our tests on oxides of Zn, Cd or main-group metals, DD-RSH-CAM's gap was usually wider than the measured one, in nine of them by 0.7 eV on average. So this gap may be too wide, and levels may lie nearer one edge or both than is given.", "The search can miss holes that are trapped on separate anions, and the hybrid was given a further start for them only where its notes say so, on one choice of atoms. So a state with several holes may lie lower than any here, by some tenths of an eV or more, which would move or add levels on the valence band's side.", "This Ga has no valence electron left to give once the defect's charge is 0, so at +2 the further holes are on the host's atoms.", "Only the nearest neighbours are listed, so longer bonds may be left out."]}, "run_times": ["HSE06 single point, with a search for lower states, in our DFT code (80 atoms): 145 s on 8 vCPUs (AMD EPYC).", "HSE06 relaxation, with a search for lower states, in our DFT code, 4 runs (80 atoms): 60 to 573 s each on 8 vCPUs (AMD EPYC).", "HSE06 band edges of the host in our DFT code (10 atoms): 10 s on 16 vCPUs (AMD EPYC).", "HSE06 relaxation of the host's own cell in our DFT code (10 atoms): 27 s on 8 vCPUs (Intel Xeon).", "HSE06 band edges of the host in our DFT code (10 atoms): 23 s on 8 vCPUs (AMD EPYC).", "HSE06 relaxation, with a search for lower states, in our DFT code, 2 runs (80 atoms): 13 to 14 s each on one H200.", "DD-RSH-CAM single point, with a search for lower states, in our DFT code (80 atoms): 190 s on 8 vCPUs (AMD EPYC).", "DD-RSH-CAM relaxation, with a search for lower states, in our DFT code, 2 runs (80 atoms): 142 to 552 s each on 8 vCPUs (AMD EPYC).", "DD-RSH-CAM band edges of the host in our DFT code (10 atoms): 16 s on 16 vCPUs (AMD EPYC).", "DD-RSH-CAM relaxation of the host's own cell in our DFT code (10 atoms): 128 s on 8 vCPUs (Intel Xeon).", "DD-RSH-CAM band edges of the host in our DFT code (10 atoms): 110 s on 8 vCPUs (Intel Xeon).", "DD-RSH-CAM relaxation, with a search for lower states, in our DFT code, 4 runs (80 atoms): 20 to 35 s each on one H200.", "DD-RSH-CAM single point, with a search for lower states, in our DFT code (80 atoms): 11 s on one H200.", "r²SCAN single point, with a search for lower states, in our DFT code, 4 runs (80 atoms): 42 to 61 s each on 8 vCPUs (AMD EPYC, Intel Xeon).", "r²SCAN single point of a reference in our DFT code, 2 runs (1 to 4 atoms): 3 to 4 s each on 8 vCPUs (AMD EPYC).", "G₀W₀ of the host in our DFT code (10 atoms): 29 s on 16 vCPUs (Intel Xeon).", "G₀W₀ of a doped supercell in our DFT code, 2 runs (80 atoms): 99 to 113 s each on 16 vCPUs (AMD EPYC)."]}